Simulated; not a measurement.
{"formula": "K3LiMo2O8", "space_group": "P-3m1", "property": "orbital make-up of the electronic states", "method": {"name": "r²SCAN, with Löwdin's projections of the states", "program": "our DFT code", "known_error": "In our tests on 61 crystals, our DFT code and VASP agreed within 0.05 eV on a centre and 1 point on a share nine times in ten, but another choice of orbitals often changes a share by 10 to 60% of itself, and typically moves a centre by 0.1 eV, or by 0.3 for an early metal's d and 0.7 for a metal's p."}, "notes": ["Our DFT code projects the states on free atoms' orbitals, made orthogonal by Löwdin's method, and our own script averages over energy, so counts and shares are approximate.", "A shell's centre is the mean energy of the middle 80% of its filled states, over all its element's atoms, and its marks are the means around their 10% and 90% points. Its count includes its share of the bonds, so a formally empty shell has one too.", "What a shell has below the lowest energy that is counted, as in the 2s bands of N, O and F, is left out, so its count can be short.", "Energies are from the valence-band top, and states are counted down to −12 eV, or −17 for K 3p. A shell may have gaps between its marks, so its centre is a mean and needn't be a level. Weight in a distant band can pull a mark far out, and the centre too.", "The shares of the highest filled and the lowest empty state are means over any states that are degenerate with them. Those within 0.3 eV can differ, since a flatter band nearby can outweigh that state.", "The rest of the states lies in shells that aren't named, such as most elements' outer s, or in no orbital, as between the atoms. Most metals' empty p shells aren't projected on, so their neighbours' counts and shares take in part of that weight.", "The remaining notes are on the crystal's structure and ground state.", "In a wide-gap oxide of Ti, V, Nb, Ta, Mo or W, the gap in r²SCAN is typically 0 to 15% below the measured edge of absorption, by our tests."], "values": {"filled_shells": {"K 3p": {"electrons_per_atom": 6.0, "centre_eV": -10.95, "lower_mark_eV": -11.0, "upper_mark_eV": -10.8}, "Mo 4d": {"electrons_per_atom": 3.5, "centre_eV": -3.15, "lower_mark_eV": -3.6, "upper_mark_eV": -2.9}, "O 2p": {"electrons_per_atom": 4.9, "centre_eV": -1.43, "lower_mark_eV": -3.3, "upper_mark_eV": -0.2}}, "shares_within_0.3_eV_of_the_valence_band_top_percent": {"O 2p": 98, "the rest": 2}, "shares_within_0.3_eV_of_the_conduction_band_bottom_percent": {"Mo 4d": 54, "O 2p": 37, "the rest": 8}, "shares_of_the_highest_filled_state_percent": {"O 2p": 99, "the rest": 1}, "shares_of_the_lowest_empty_state_percent": {"Mo 4d": 54, "O 2p": 34, "the rest": 12}}, "structure": {"cell": {"a": 5.85, "c": 7.508}, "sites": [["K", "1a", 0, 0, 0], ["K", "2d", "1/3", "2/3", 0.3473], ["Li", "1b", 0, 0, 0.5], ["Mo", "2d", "1/3", "2/3", 0.7754], ["O", "2d", "1/3", "2/3", 0.0095], ["O", "6i", 0.1708, 0.8292, 0.6877]], "relaxed_in": "r²SCAN", "starting_structure": "a calculated one from the Alexandria database"}, "ground_state": {"method": "r²SCAN", "program": "our DFT code", "energy_above_hull_meV_per_atom": 26, "magnetic_order": "none"}, "notes_on_the_results": {"notes": ["The highest energy at which K 3p holds most of the states is −10.79 eV, and the next band begins 7.00 eV above that."]}, "run_times": {"this_property": ["Our DFT code, r²SCAN single point with density of states (14 atoms, 100 k-points, 968-point k-mesh for the density of states): 20 s on 16 vCPUs (Intel Xeon)."]}}